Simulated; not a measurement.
{"formula": "Zr2FeCu", "space_group": "Fm-3m", "property": "magnetocrystalline anisotropy and orbital moments", "method": {"name": "r²SCAN with spin–orbit coupling, by second variation with a local stand-in for r²SCAN's exchange–correlation kernel in the spins' response", "program": "dft", "known_error": "We haven't tested its orbital moments against measurements."}, "notes": ["Orbital moments are means over a site's atoms, within atomic spheres, in second variation, and positive where parallel to the atom's spin.", "The finest k-mesh has 512 points, with 50 empty bands and a smearing of 0.1 eV.", "The remaining notes are on the crystal's structure and ground state.", "r²SCAN puts the magnetic metals Cr, Fe and Co too low in energy beside many of their compounds, so one that has been made can seem unstable, most of all where that element is among its competing phases.", "r²SCAN can give a metal moments that are too large, or that the real one lacks, and can choose the wrong order."], "structure": {"cell": {"a": 6.472}, "sites": [["Zr", "8c", 0.25, 0.25, 0.25], ["Fe", "4a", 0, 0, 0], ["Cu", "4b", 0.5, 0.5, 0.5]], "relaxed_in": "r²SCAN", "starting_structure": "a calculated one from the Alexandria database"}, "values": {"anisotropy_constant_MJ_per_m3": null, "orbital_moments_μB": {"spins along a": {"Zr": -0.012, "Fe": 0.027, "Cu": 0.005}}}, "ground_state": {"method": "r²SCAN", "program": "dft", "energy_above_hull_meV_per_atom": 89, "magnetic_order": "ferrimagnetic"}, "notes_on_the_results": {"notes": ["Spin–orbit coupling is added to the collinear state by second variation. In r²SCAN the spin moments within atomic spheres are Zr −0.41, Fe 1.82, Cu −0.08 μB.", "The crystal and its order are cubic, so to second order in the coupling no direction is favoured. The fourth-order constant that is left isn't calculated. In a metal it is usually some hundredths of a MJ/m³, but can be much more where an atom has a large orbital moment."]}, "run_times": {"this_property": ["r²SCAN single point with force-theorem magnetic anisotropy (4 atoms, 8×8×8 k-mesh, spin-polarised): 37 s on 4 vCPUs (Intel Xeon)."]}}